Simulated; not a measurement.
{"material": "amorphous Ge₁₉Te₅₄Se₂₇", "family": "selector and phase-change alloys", "design": {"base": "Te", "second": "Ge", "second_percent": 19, "third": "Se", "third_percent": 27, "fourth": null, "fourth_percent": 0}, "nominal_atomic_percent": {"Ge": 19.0, "Se": 27.0, "Te": 54.0}, "method": "One cell of this glass, which learned potentials quenched from the melt and DFT then relaxed. One cell's values scatter about the glass's. The melts were cooled under a load, which was chosen to bring six trial glasses near their measured densities. So fast a quench leaves more disorder than a real glass has, and the composition may really crystallise or unmix. The cells were relaxed in r²SCAN+rVV10 at one k-point, without spin, first by VASP and then more tightly by our DFT code, which moved this cell's atoms by up to 1.23 Å. The density, the neighbours, the spectrum and HSE06's levels are our DFT code's, of the cells as it left them. The moduli, the formation energy and any dielectric constant are VASP's, of the cells as VASP had left them. A cell counts as relaxed if no force is over 0.15 eV/Å. A learned potential proposes how the ions follow a strain or a field, and directions in which it slides are pinned. That can leave one cell's modulus a fifth too high. The moduli are Voigt's averages, an upper bound. Neighbours are counted within 0.4 Å of the sum of their covalent radii but not across four-membered rings, and their means are over the atoms. The mean bond length averages each kind of bond's median. The formation energy is from the elements' crystals and molecules, whose runs had their own cutoff and k-meshes, with no correction. The electrons' responses are plain r²SCAN's. The spectrum is our DFT code's, of independent electrons on a 2×2×2 mesh, with the empty bands raised by HSE06's shift. Tauc's line is fitted where α is 100,000 to 400,000 per cm. The index is at 1550 nm, from that spectrum alone. The index leaves out the defects' absorption, below the Tauc gap or under 0.25 eV in r²SCAN. From that cut up to the foot of the range of Tauc's fit, or to 0.2 eV above the cut if that is higher, ε₂ is capped by a curve of Tauc's form, (1 − cut/E)², which is scaled to meet the spectrum there, so that ε₂ falls to zero with no step. That shape is a choice. The cut, and the share of ε₂ that the cap keeps, are the whole glass's. A nearly gapless cell's index can be a fifth from the others'. In plain r²SCAN this cell's gap is 0.53 eV at Γ, but 0.42 eV on the spectrum's mesh, so a gap at Γ overstates its band gap.", "check_against_measurements": {"summary": "Against measurements on chalcogenide films and glasses, this method's mean error, and its root-mean-square error in a change, were: density 3% low and 4% (32 cases, and 1 with no value); Young's modulus 14% low and 20% (32 cases); index 7% high and 11% (18 cases); dielectric constant κ 4% high and 24% (8 cases, and 2 with no value); Tauc gap 22% low and 29% (27 cases). Over amorphous materials of all sorts, they were 1% high and 2% for 50 bond lengths, and 1% high and 13% for 53 coordination numbers. Between like materials the Tauc gap did no better than predicting no change. There were too few cases to judge dielectric constant κ. No formation energy or thermal conductivity was compared. The check didn't have the cap on the spectrum, or our DFT code's relaxation, spectra and levels, so the errors with those are untested.", "properties": {"density": {"bar": "met", "least_change_taken_as_resolved": "10%"}, "Young's modulus": {"bar": "missed, with an error in a change of 20%, against a bar of 13% and 44% for predicting no change", "least_change_taken_as_resolved": "22%"}, "refractive index": {"bar": "missed, with an error in a change of 11%, against a bar of 3.5% and 22% for predicting no change", "least_change_taken_as_resolved": "13%"}, "mean bond length": {"bar": "missed, with an error in a change of 2.7% among films, against a bar of 2% and 22% for predicting no change", "least_change_taken_as_resolved": "4%"}, "mean coordination number": {"bar": "missed, with an error in a change of 13% (15% among films), against a bar of 10% and 69% for predicting no change", "least_change_taken_as_resolved": "17%"}}, "failed": {"Tauc gap, between like materials": "an error in a change of 29%, against a bar of 9% and 24% for predicting no change"}}, "atoms_in_the_cell": {"Ge": 19, "Se": 27, "Te": 54}, "density_g_per_cm3": 5.177, "youngs_modulus_gpa": null, "mean_coordination": 2.44, "mean_bond_length_angstrom": 2.591, "formation_energy_ev_per_atom": -0.013, "refractive_index": 3.621, "tauc_gap_ev": 0.861, "bulk_modulus_gpa": null, "shear_modulus_gpa": null, "hse06_gap_between_levels_at_gamma_ev": 0.722, "failures": ["It gave no response to a field. As VASP had left it, its gap in r²SCAN is under 0.25 eV, which is too narrow for a finite field."], "structure_from_the_learned_potential": {"cubic_cell_side_angstrom": 14.942, "positions_angstrom": {"Ge": [[14.003, 7.216, 11.001], [8.249, 7.49, 8.148], [8.163, 3.893, 12.147], [7.703, 9.644, 6.906], [10.192, 6.252, 10.289], [13.316, 1.484, 3.63], [4.778, 4.88, 12.885], [9.431, 11.118, 5.851], [2.502, 14.654, 8.133], [7.827, 12.84, 8.207], [1.248, 2.439, 3.636], [14.725, 2.001, 0.231], [6.218, 1.895, 14.611], [6.491, 13.763, 1.358], [4.445, 13.74, 14.88], [9.016, 3.354, 4.566], [8.013, 5.992, 2.52], [1.769, 5.715, 11.25], [3.747, 12.281, 2.956]], "Se": [[1.728, 2.816, 1.358], [8.39, 12.863, 0.354], [0.367, 0.254, 4.028], [8.195, 7.536, 10.553], [6.875, 5.749, 7.337], [6.55, 1.152, 1.91], [0.981, 7.648, 12.393], [10.521, 6.728, 7.954], [8.905, 3.049, 6.894], [14.781, 5.177, 10.006], [5.509, 4.124, 0.083], [9.63, 3.917, 10.262], [6.032, 4.017, 11.079], [9.186, 7.024, 4.352], [4.406, 0.755, 13.551], [1.131, 6.907, 6.932], [2.543, 4.027, 12.721], [2.763, 13.97, 1.584], [3.494, 6.054, 9.621], [14.165, 3.645, 4.198], [3.594, 13.379, 9.744], [6.01, 12.798, 3.459], [0.528, 13.514, 7.321], [6.949, 4.187, 3.639], [12.681, 1.367, 1.367], [8.455, 13.299, 5.959], [11.483, 0.833, 4.997]], "Te": [[6.644, 13.226, 11.995], [11.66, 11.399, 7.094], [13.566, 7.412, 7.177], [1.101, 6.648, 0.844], [9.793, 11.333, 9.3], [7.482, 10.706, 11.44], [7.099, 9.976, 0.74], [2.587, 12.311, 5.29], [11.312, 0.2, 8.505], [8.589, 6.06, 13.56], [0.028, 2.596, 7.409], [6.128, 7.373, 1.387], [13.132, 8.191, 3.56], [6.972, 0.112, 9.293], [9.861, 5.069, 0.873], [11.764, 1.362, 12.613], [1.459, 12.307, 11.065], [13.426, 5.802, 0.725], [14.339, 1.392, 11.51], [3.306, 3.224, 5.015], [13.41, 9.498, 1.204], [11.787, 6.772, 12.308], [8.447, 1.587, 13.285], [12.545, 12.238, 13.892], [13.696, 9.169, 9.293], [12.595, 2.608, 8.885], [6.386, 8.791, 4.818], [10.951, 5.124, 4.122], [0.639, 0.058, 13.626], [1.01, 6.743, 3.599], [0.641, 10.322, 4.749], [4.593, 8.209, 10.425], [1.996, 10.48, 14.703], [4.112, 11.756, 13.213], [1.924, 1.969, 9.313], [14.605, 11.888, 2.048], [14.217, 13.133, 9.499], [3.617, 5.519, 3.463], [2.202, 9.226, 6.819], [10.144, 10.85, 12.835], [12.899, 12.562, 4.115], [9.7, 10.262, 3.427], [3.95, 0.125, 6.043], [3.656, 9.89, 1.887], [9.671, 9.154, 0.005], [4.941, 7.343, 6.723], [9.524, 1.099, 3.335], [13.834, 3.946, 13.614], [10.472, 12.698, 2.384], [6.708, 1.505, 6.841], [14.244, 10.675, 12.429], [5.895, 11.085, 8.071], [11.062, 14.07, 11.171], [4.86, 7.504, 13.117]]}}, "structure_relaxed_by_dft": {"cubic_cell_side_angstrom": 14.943, "positions_angstrom": {"Ge": [[13.843, 7.225, 10.847], [8.267, 7.491, 7.907], [8.068, 3.927, 12.105], [7.945, 9.718, 6.778], [10.059, 6.165, 10.16], [13.317, 1.488, 3.868], [4.811, 5.036, 12.894], [9.644, 11.329, 5.848], [2.232, 14.466, 8.171], [7.864, 12.889, 8.217], [1.296, 2.332, 3.947], [14.723, 2.151, 0.499], [6.087, 1.939, 14.65], [6.309, 13.739, 1.43], [4.279, 13.7, 0.026], [9.002, 3.342, 4.555], [8.096, 5.978, 2.332], [1.724, 6.075, 11.27], [3.595, 12.105, 3.092]], "Se": [[1.776, 2.761, 1.639], [8.169, 12.772, 0.381], [0.316, 0.154, 4.188], [8.072, 7.463, 10.314], [6.789, 5.91, 6.886], [6.496, 1.134, 1.917], [0.612, 7.845, 12.433], [10.456, 6.483, 7.809], [8.752, 3.216, 6.911], [14.821, 5.188, 10.088], [5.46, 4.186, 0.117], [9.567, 3.821, 10.255], [5.924, 4.086, 11.056], [9.378, 7.026, 4.082], [4.239, 0.774, 13.678], [1.112, 6.38, 6.66], [2.547, 4.342, 12.65], [2.608, 13.845, 1.75], [3.192, 6.701, 9.519], [14.253, 3.578, 4.554], [3.396, 12.944, 9.624], [5.833, 12.809, 3.56], [0.022, 13.767, 7.661], [7.024, 4.173, 3.5], [12.662, 1.601, 1.583], [8.476, 13.409, 5.976], [11.426, 0.779, 5.123]], "Te": [[6.529, 13.297, 12.017], [11.804, 11.74, 7.149], [13.611, 6.907, 6.977], [1.601, 6.674, 0.756], [9.94, 11.475, 9.272], [7.634, 10.851, 11.508], [6.972, 10.05, 0.781], [2.517, 11.869, 5.473], [11.197, 0.462, 8.622], [8.483, 6.125, 13.475], [0.384, 2.612, 7.613], [6.065, 7.352, 1.422], [13.14, 8.258, 3.844], [6.899, 0.14, 9.254], [9.908, 5.051, 0.666], [11.762, 1.494, 12.659], [1.726, 10.997, 9.628], [13.924, 5.82, 0.87], [14.297, 1.414, 11.544], [3.37, 2.673, 5.546], [13.48, 9.314, 1.242], [11.659, 6.799, 12.152], [8.226, 1.586, 13.202], [13.343, 13.183, 14.407], [13.71, 8.921, 8.869], [12.854, 2.632, 9.018], [6.961, 9.22, 4.38], [10.982, 4.985, 3.985], [0.512, 0.028, 13.873], [1.476, 6.448, 3.545], [14.848, 10.212, 5.003], [4.687, 8.483, 10.558], [1.875, 10.514, 14.608], [3.937, 11.875, 13.161], [2.2, 1.758, 9.511], [14.812, 11.571, 2.09], [14.481, 12.62, 9.99], [3.944, 5.551, 4.143], [2.145, 8.894, 6.06], [10.065, 10.796, 12.888], [12.897, 12.755, 3.781], [9.808, 10.456, 3.389], [3.681, 14.877, 5.994], [3.509, 9.799, 1.883], [9.471, 9.091, 0.021], [5.106, 7.678, 5.964], [9.492, 1.047, 3.443], [13.973, 3.999, 13.734], [10.531, 12.801, 2.097], [6.698, 1.614, 6.844], [14.163, 11.112, 12.855], [6.041, 10.994, 8.012], [10.988, 14.226, 11.156], [4.987, 7.642, 13.214]]}}, "structure_as_vasp_had_left_it": {"cubic_cell_side_angstrom": 14.966, "positions_angstrom": {"Ge": [[13.999, 7.232, 10.848], [8.289, 7.493, 8.183], [8.178, 3.965, 12.352], [7.826, 9.671, 6.988], [10.182, 6.238, 10.356], [13.355, 1.387, 3.628], [4.745, 4.858, 12.992], [9.494, 11.18, 5.844], [2.325, 14.712, 8.175], [7.921, 12.911, 8.26], [1.271, 2.377, 3.681], [14.764, 2.139, 0.239], [6.236, 1.966, 14.81], [6.445, 13.771, 1.439], [4.506, 13.74, 14.884], [9.022, 3.334, 4.65], [8.031, 6.029, 2.585], [1.747, 5.794, 11.258], [3.637, 12.205, 2.945]], "Se": [[1.789, 2.787, 1.397], [8.378, 12.94, 0.364], [0.403, 0.18, 4.058], [8.227, 7.562, 10.602], [6.835, 5.834, 7.377], [6.473, 1.12, 2.063], [0.885, 7.76, 12.304], [10.517, 6.565, 8.008], [8.902, 3.084, 6.988], [14.802, 5.149, 10.003], [5.381, 4.142, 0.238], [9.637, 3.907, 10.459], [6.042, 3.88, 11.278], [9.168, 7.049, 4.446], [4.615, 0.747, 13.55], [1.107, 6.655, 6.641], [2.488, 4.082, 12.739], [2.741, 13.919, 1.518], [3.497, 6.077, 9.647], [14.179, 3.569, 4.158], [3.352, 13.457, 9.942], [5.91, 12.721, 3.488], [0.334, 13.621, 7.409], [6.978, 4.169, 3.667], [12.779, 1.271, 1.327], [8.423, 13.312, 5.973], [11.514, 0.757, 4.991]], "Te": [[6.83, 13.391, 12.112], [11.785, 11.542, 6.949], [13.565, 7.093, 7.021], [1.256, 6.677, 0.71], [10.023, 11.465, 9.255], [7.852, 10.91, 11.507], [7.022, 9.902, 0.699], [2.416, 12.243, 5.256], [11.57, 14.907, 8.561], [8.54, 6.202, 13.66], [14.92, 2.63, 7.375], [6.058, 7.354, 1.486], [13.045, 8.444, 3.542], [7.019, 0.191, 9.268], [9.907, 5.212, 0.93], [11.77, 1.4, 12.6], [1.503, 11.736, 10.611], [13.543, 5.94, 0.706], [14.317, 1.506, 11.462], [3.289, 3.001, 5.236], [13.401, 9.249, 0.992], [11.849, 6.884, 12.273], [8.6, 1.826, 13.74], [13.269, 12.929, 14.218], [13.721, 9.004, 8.954], [12.553, 2.544, 8.824], [6.469, 8.955, 4.86], [10.92, 5.131, 4.196], [0.797, 0.332, 13.56], [1.124, 6.394, 3.446], [0.263, 10.386, 4.694], [4.617, 8.181, 10.508], [2.14, 10.537, 14.503], [4.36, 11.814, 13.143], [1.894, 2.071, 9.274], [14.625, 11.835, 1.693], [14.232, 13.104, 9.68], [3.684, 5.535, 3.75], [2.122, 9.031, 6.388], [10.283, 10.836, 12.988], [13.033, 12.562, 3.804], [9.629, 10.312, 3.391], [3.791, 0.15, 6.051], [3.528, 9.834, 1.794], [9.655, 9.13, 0.099], [4.96, 7.492, 6.71], [9.494, 1.076, 3.423], [13.784, 4.026, 13.617], [10.361, 12.697, 2.178], [6.706, 1.645, 6.899], [13.864, 10.912, 12.58], [6.074, 11.04, 8.363], [10.936, 14.11, 11.211], [4.723, 7.477, 13.21]]}}, "notes_on_the_results": {"why_null": "Values of youngs_modulus_gpa, bulk_modulus_gpa and shear_modulus_gpa that aren't known to be sound are left out."}, "run_times": ["melt and quench on a learned NEP in LAMMPS, and an anneal on PET-MAD-S 1.6, 6 runs (100 atoms): 965 to 1,364 s each on 4 vCPUs (AMD EPYC).", "r²SCAN+rVV10 relaxation in our DFT code, 6 runs (100 atoms): 118 to 392 s each on 8 vCPUs (AMD EPYC, Intel Xeon).", "r²SCAN optical spectrum and HSE06 levels in our DFT code, 6 runs (100 atoms): 124 to 320 s each on 16 vCPUs (AMD EPYC, Intel Xeon)."]}